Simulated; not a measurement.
{"formula": "BaFeF4", "space_group": "Cmc2_1", "property": "band gap and magnetic moments under pressure", "method": {"name": "r²SCAN+U (U = 2.5 eV on Fe), from cells of slightly less and more volume with the shape and atoms relaxed, at 0 K", "program": "dft", "known_error": "In our tests of r²SCAN on nine mostly stiff crystals without moments, the gap's dE/d ln V was on average 1.0 eV from the measured one and its dE/dP 7 meV per GPa, though a soft crystal's error per GPa can be many times that, and those tests say nothing of a magnet's slopes."}, "notes": ["The remaining notes are on the crystal's structure and ground state.", "In our tests on five chlorides and bromides, the gap in r²SCAN with a U was up to 1.5 eV too narrow. We have tested no fluoride, whose gap may be several eV too narrow.", "r²SCAN+U can choose the wrong magnetic order, or give one to a crystal that really has none."], "values": {"gap_slope_with_pressure_meV_per_GPa": 35.0, "gap_slope_with_log_volume_eV": -1.94, "least_direct_gap_slope_with_log_volume_eV": -2.02, "log_moment_slope_with_log_volume": 0.02, "hydrostatic_bulk_modulus_GPa": 55.4}, "structure": {"cell": {"a": 4.292, "b": 14.912, "c": 5.719}, "sites": [["Ba", "4a", 0, 0.151, 0], ["Fe", "4a", 0, 0.4124, 0.0349], ["F", "4a", 0, 0.0829, 0.5388], ["F", "4a", 0, 0.3021, 0.2385], ["F", "4a", 0, 0.3248, 0.7626], ["F", "4a", 0, 0.4677, 0.3866]], "relaxed_in": "r²SCAN+U (U = 2.5 eV on Fe)", "starting_structure": "a measured one from the Crystallography Open Database"}, "ground_state": {"method": "r²SCAN+U", "program": "dft", "energy_above_hull_meV_per_atom": 0, "band_gap_eV": 3.35, "magnetic_order": "antiferromagnetic"}, "notes_on_the_results": {"notes": ["With 2% less and more volume (steps of 0.02 in ln V), and the shape and atoms relaxed, in the same magnetic order, the pressure changes by +1.15 and −1.06 GPa, which is a bulk modulus of 55.4 GPa. Each 1% of volume changes a by 0.08%, b by 0.42% and c by 0.50%.", "The r²SCAN+U gap changes by +37 meV when squeezed and by −40 meV when stretched, so dE/d ln V is −1.94 eV and dE/dP is 35.0 meV per GPa.", "The least direct gap changes by +39 meV when squeezed and by −42 meV when stretched, so its dE/d ln V is −2.02 eV and its dE/dP is 36.5 meV per GPa.", "The integral of the spin density's size, which is 0.66 μB per atom, changes by −0.03% when squeezed and by +0.03% when stretched, so d ln m/d ln V is 0.02."]}, "run_times": {"this_property": ["r²SCAN+U relaxation in a fixed cell, 7 runs (24 atoms, 120 k-points, spin-polarised): from 98 s (2 steps) to 3.2 min (6 steps) on 16 vCPUs (AMD EPYC), summing to 17 min.", "r²SCAN+U single point with band energies, 3 runs (24 atoms, 120 k-points, bands at 57 k-points, spin-polarised): 58 s to 2.1 min each on 16 vCPUs, summing to 4.4 min.", "Together these used 5.7 vCPU-hours."]}}